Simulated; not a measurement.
{"formula": "CuVO3", "space_group": "R-3", "property": "band gap under pressure", "method": {"name": "r²SCAN, from cells of slightly less and more volume with the shape and atoms relaxed, at 0 K", "program": "dft", "known_error": "In our tests of r²SCAN on nine mostly stiff crystals without moments, the gap's dE/d ln V was on average 1.0 eV from the measured one and its dE/dP 7 meV per GPa, though a soft crystal's error per GPa can be many times that."}, "notes": ["The remaining notes are on the crystal's structure and ground state.", "r²SCAN puts Cu's and Ag's filled d levels too high, so such a compound's gap is typically 0.8 to 1.5 eV too narrow, and can close."], "caution": "Some of these results are doubtful; see the notes after them.", "structure": {"cell": {"a": 4.929, "c": 14.057}, "sites": [["Cu", "6c", 0, 0, 0.1415], ["V", "6c", 0, 0, 0.3552], ["O", "18f", 0.0078, 0.37, 0.9237]], "relaxed_in": "r²SCAN", "starting_structure": "a calculated one from the Materials Project"}, "values": {"gap_slope_with_pressure_meV_per_GPa": -3.0, "gap_slope_with_log_volume_eV": 0.49, "least_direct_gap_slope_with_log_volume_eV": 0.72, "hydrostatic_bulk_modulus_GPa": 164}, "ground_state": {"method": "r²SCAN", "program": "dft", "energy_above_hull_meV_per_atom": 0, "band_gap_eV": 0.71, "magnetic_order": "none"}, "notes_on_the_results": {"notes": ["With 2% less and more volume (steps of 0.02 in ln V), and the shape and atoms relaxed, the pressure changes by +3.47 and −3.08 GPa, which is a bulk modulus of 164 GPa. Each 1% of volume changes a by 0.23% and c by 0.53%.", "The r²SCAN gap changes by −9 meV when squeezed and by +10 meV when stretched, so dE/d ln V is 0.49 eV and dE/dP is −3.0 meV per GPa.", "The least direct gap changes by −14 meV when squeezed and by +15 meV when stretched, so its dE/d ln V is 0.72 eV and its dE/dP is −4.4 meV per GPa.", "A slope of under 1 eV in the volume is within the method's error, so even its sign is unsure."]}, "run_times": {"this_property": ["r²SCAN relaxation in a fixed cell, 5 runs (10 atoms, 432 k-points): from 5 s (1 step) to 24 s (6 steps) on 16 vCPUs (AMD EPYC), summing to 64 s.", "r²SCAN single point with band energies, 3 runs (10 atoms, 245 k-points): from 12 s (bands at 41 k-points) to 13 s (bands at 45 k-points) on 4 vCPUs (Intel Xeon), summing to 37 s.", "Together these used 20 vCPU-minutes."]}}